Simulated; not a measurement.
{"formula": "Na2ZrSe3", "space_group": "C2/m", "property": "phonon spectrum", "method": {"name": "harmonic phonons by finite displacements in r²SCAN", "program": "The DFT code for the forces and phonopy 4.13 for the interpolation, with our own scripts for the force constants and sums", "known_error": "In our tests of r²SCAN on insulators without moments, the highest optical frequency at Γ, without any longitudinal shift, was typically 1.3% from the measured one (91 crystals) and the entropy at 298 K 1.2% (62), with nine in ten within about 6 and 4%, but one soft polar mode was 30% too low."}, "notes": ["The force constants are from frozen waves at 6 distinct wavevectors, on a superlattice that is at least 13 Å across.", "The LO–TO splitting is from Born charges and ε∞ found by perturbation theory with r²SCAN.", "The optical frequencies at Γ are without the shift of the longitudinal modes.", "The sums over the modes are given whether or not the crystal survives to each temperature, and leave out anharmonicity and thermal expansion.", "An instability between the calculated wavevectors could be missed, as could a weak one to a uniform strain.", "The Debye temperature is that of a Debye spectrum with the same mean frequency, and can lie far from the usual one, which rests on the sound waves.", "The dispersion's lines are in the reciprocal axes of the conventional cell, and run from Γ up to the wave that doubles the primitive cell. A point with * is interpolated, which is least sure for the lowest branches, and can make a real mode imaginary. At ζ = 0 the longitudinal modes have their shift for that direction.", "Wavevectors q are in the reciprocal axes of the conventional cell. After ≡ comes the shortest equivalent one.", "The remaining notes are on the crystal's structure and ground state.", "The gap in r²SCAN is typically 20 to 30% too narrow, by our tests."], "values": {"has_imaginary_modes": false, "highest_frequency_cm-1": 260, "optical_frequencies_at_gamma_cm-1": [64, 82, 91, 96, 97, 97, 102, 104, 115, 119, 124, 125, 135, 142, 142, 143, 145, 148, 148, 160, 160, 164, 173, 174, 176, 187, 189, 189, 197, 201, 204, 211, 241], "highest_longitudinal_frequency_at_gamma_cm-1": 260, "frequencies_at_zone_boundary_cm-1": {"q = (0, 0, 1/2)": [41, 41, 64, 66, 82, 83, 83, 98, 99, 101, 104, 106, 115, 115, 135, 138, 141, 145, 147, 149, 150, 152, 155, 157, 166, 170, 174, 180, 190, 190, 191, 197, 203, 206, 234, 259], "q = (1, 0, 0) ≡ (0, 1, 0)": [52, 56, 62, 69, 72, 86, 86, 94, 94, 98, 102, 107, 112, 120, 122, 130, 136, 141, 145, 146, 148, 157, 162, 163, 174, 176, 177, 181, 183, 188, 190, 205, 212, 230, 238, 242], "q = (1, 0, 1/2) ≡ (0, 1, 1/2)": [53, 60, 62, 78, 79, 84, 84, 86, 87, 96, 106, 109, 113, 116, 120, 134, 143, 146, 152, 154, 156, 161, 161, 165, 170, 171, 174, 179, 184, 192, 196, 203, 208, 218, 222, 228], "q = (1/2, 1/2, 0)": [54, 57, 61, 77, 83, 84, 84, 91, 96, 100, 101, 111, 111, 119, 121, 128, 136, 139, 149, 152, 156, 159, 163, 168, 172, 173, 175, 181, 186, 191, 191, 199, 214, 220, 228, 238], "q = (1/2, 1/2, 1/2)": [55, 60, 60, 69, 70, 84, 84, 91, 91, 96, 102, 106, 118, 122, 124, 128, 139, 141, 149, 152, 152, 155, 161, 164, 170, 174, 177, 182, 187, 188, 190, 206, 210, 222, 229, 239]}, "dispersion_cm-1": {"(ζ, 0, 0)": {"ζ = 0": [0, 0, 0, 64, 83, 91, 96, 97, 99, 102, 106, 115, 119, 124, 126, 135, 142, 143, 145, 148, 149, 159, 159, 164, 171, 174, 175, 187, 189, 189, 197, 201, 204, 211, 238, 255], "ζ = 1/2*": [59, 63, 68, 70, 81, 81, 84, 94, 98, 99, 101, 102, 111, 117, 127, 129, 138, 142, 149, 157, 159, 161, 162, 166, 167, 172, 177, 178, 184, 186, 193, 195, 214, 220, 221, 248], "ζ = 1": [52, 56, 62, 69, 72, 86, 86, 94, 94, 98, 102, 107, 112, 120, 122, 130, 136, 141, 145, 146, 148, 157, 162, 163, 174, 176, 177, 181, 183, 188, 190, 205, 212, 230, 238, 242]}, "(0, ζ, 0)": {"ζ = 0": [0, 0, 0, 64, 82, 91, 97, 97, 102, 102, 105, 115, 120, 124, 125, 135, 142, 143, 145, 148, 148, 155, 159, 160, 173, 174, 175, 187, 189, 189, 197, 201, 204, 211, 241, 253], "ζ = 1/2*": [26, 36, 56, 67, 73, 87, 91, 96, 98, 99, 105, 107, 117, 117, 123, 134, 140, 143, 144, 150, 151, 157, 158, 162, 171, 174, 179, 183, 185, 188, 191, 211, 216, 218, 233, 249], "ζ = 1": [52, 56, 62, 69, 72, 86, 86, 94, 94, 98, 102, 107, 112, 120, 122, 130, 136, 141, 145, 146, 148, 157, 162, 163, 174, 176, 177, 181, 183, 188, 190, 205, 212, 230, 238, 242]}, "(0, 0, ζ)": {"ζ = 0": [0, 0, 0, 64, 82, 91, 96, 97, 97, 102, 105, 115, 119, 124, 131, 135, 142, 143, 143, 146, 148, 149, 159, 164, 165, 174, 175, 184, 187, 189, 197, 200, 201, 204, 227, 260], "ζ = 1/4*": [27, 27, 44, 64, 82, 88, 90, 97, 100, 102, 103, 112, 116, 116, 136, 139, 140, 144, 145, 148, 148, 152, 159, 160, 163, 175, 176, 178, 187, 190, 196, 197, 204, 205, 231, 260], "ζ = 1/2": [41, 41, 64, 66, 82, 83, 83, 98, 99, 101, 104, 106, 115, 115, 135, 138, 141, 145, 147, 149, 150, 152, 155, 157, 166, 170, 174, 180, 190, 190, 191, 197, 203, 206, 234, 259]}}, "density_of_states": {"bin_width_cm-1": 20, "percent_of_modes": [0, 1, 4, 9, 12, 12, 8, 15, 14, 11, 6, 5, 2]}, "mean_frequency_cm-1": 140, "mean_frequency_by_element_cm-1": {"Na": 150, "Zr": 139, "Se": 134}, "debye_temperature_of_the_mean_frequency_K": 269, "widest_gap_cm-1": 0, "zero_point_energy_meV_per_atom": 26.1, "vibrational_free_energy_meV_per_atom": {"50 K": 25, "100 K": 21, "200 K": -1, "298 K": -35, "600 K": -181, "1000 K": -434}, "vibrational_entropy_J_per_K_mol_atoms": {"50 K": 4.3, "100 K": 13.6, "200 K": 27.9, "298 K": 37.3, "600 K": 54.3, "1000 K": 67.0}, "isochoric_heat_capacity_J_per_K_mol_atoms": {"50 K": 8.8, "100 K": 17.8, "200 K": 22.7, "298 K": 23.9, "600 K": 24.7, "1000 K": 24.8}, "isochoric_specific_heat_at_298_K_J_per_g_K": 0.383, "mean_on_site_force_constant_N_per_m": {"Na": 33, "Zr": 129, "Se": 95}, "rms_displacement_along_one_axis_at_298_K_Å": {"Na": 0.144, "Zr": 0.104, "Se": 0.1}, "rms_displacement_along_one_axis_at_0_K_Å": {"Na": 0.074, "Zr": 0.043, "Se": 0.044}, "rms_displacement_by_axis_at_298_K_Å": {"Na": {"a": 0.148, "b": 0.142, "c": 0.144}, "Zr": {"a": 0.102, "b": 0.099, "c": 0.111}, "Se": {"a": 0.1, "b": 0.1, "c": 0.1}}}, "structure": {"cell": {"a": 6.955, "b": 12.061, "c": 7.247, "beta": 108.88}, "sites": [["Na", "2a", 0, 0, 0], ["Na", "2d", 0, 0.5, 0.5], ["Na", "4g", 0, 0.3425, 0], ["Zr", "4h", 0, 0.1686, 0.5], ["Se", "4i", 0.2157, 0, 0.7238], ["Se", "8j", 0.244, 0.1801, 0.2747]], "relaxed_in": "r²SCAN", "starting_structure": "a measured one from the Crystallography Open Database"}, "ground_state": {"method": "r²SCAN", "program": "dft", "energy_above_hull_meV_per_atom": 0, "magnetic_order": "none"}, "notes_on_the_results": {"notes": ["The zone's boundary is listed only where a wave doubles the cell. The softest mode there has 62% of its kinetic energy on Se and 35% on Zr, and moves the atoms mostly along b. Zr moves furthest.", "The spectrum has no gap wider than 6 cm⁻¹."]}, "run_times": {"this_property": ["r²SCAN single point, 99 runs: from 14 s (12 atoms, 128 k-points) to 47 s (24 atoms, 64 k-points) on 16 vCPUs (AMD EPYC), summing to 52 min.", "r²SCAN DFPT permittivity and Born charges with their ground state (12 atoms, 60 k-points, further k-points of its own for the field's response): 40 s on 16 vCPUs (AMD EPYC).", "phonopy, phonon spectrum and thermal properties from given force constants (12 atoms): 5 s on 4 vCPUs (AMD EPYC).", "phonopy, phonon density of states from given force constants (12 atoms): 4 s on 4 vCPUs (AMD EPYC).", "phonopy, phonon dispersion from given force constants (12 atoms): 2 s on 4 vCPUs (AMD EPYC).", "Together these used 14 vCPU-hours."]}}